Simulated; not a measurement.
{"step": "CH2CH(CH2)O* + O* → CH2CH(CH)O* + OH*", "face": "Mo(111)", "about": "Part of a network of reactions for the thermal atomic layer deposition of Mo on itself. The slab was cut from the crystal at rev-vdW-DF2's lattice (a = 3.149 Å), and is 9.7 Å thick, with its lowest 50% of atoms held. In rev-vdW-DF2 its surface energy is 8% above that of the lowest face that was tried, (110). In rev-vdW-DF2's tests of this slab with Cl, CO and an adatom, a finer k-mesh than the energies' moved an energy of adsorption by up to 0.03 eV (1.5%), a wider cell (where the site was the same) by 0.010 eV (0.6%), and more held layers by 0.06 eV (3.7%), where the percentages are of those energies' mean size.", "method": "Plane-wave PAW DFT in our DFT code. rev-vdW-DF2 made the structures and vibrations, from starts that learned potentials proposed, and r²SCAN+rVV10, optB88-vdW and RPBE are single points on those structures. optB88-vdW is close kin to rev-vdW-DF2, so their agreement shows little, and RPBE has no dispersion, so it binds large fragments too weakly. A star marks what is adsorbed. Each fragment is alone in its cell on a clean face, where a film that grows is crowded and rough. Energies are electronic, with no zero-point energy unless they say so. The slab is Mo84, with its lowest 42 atoms held, in a cell of 1.20 nm² by 27.5 Å, with a dipole correction. Its k-mesh is 2×2 shifted for structures and 3×3 shifted for energies, which are extrapolated from a Gaussian smearing of 0.2 eV. Each energy had a search for lower electronic states. rev-vdW-DF2's also tested for a magnet, and the other methods have spin only where it found one. Wavenumbers are with the slab held still, so by the reduced mass the stretch of a bond to one of its atoms is too low, by up to about half where that atom is much the lighter. Reactants and products are each at their lowest found, and apart, from runs that aren't among those timed here. Atoms count as bonded within 1.22 times the sum of their covalent radii plus 0.1 Å, and hollows of different stacking aren't told apart.", "search": "The learned potential PET-MAD began 18 scans and 40 guesses with the bonds half made, and refined the lowest, which it also tried at 24 other places. Another learned potential climbed from 32 copies of the lowest tops. DFT tried 3 of the lowest paths, and a lower one may exist. Moves between sites and conformers are taken to be faster than the step. One calculator jumped between all these structures, which is the likely cause of any warning on its trajectory's energy.", "known_errors": ["Against 15 barriers of small molecules on Ru, Rh, Ir and NiAl, derived from measurements (three are those of functionals that match molecular beams, one of them RPBE), the mean absolute error was 0.41 eV (46% of the mean size) in rev-vdW-DF2, 0.50 (55%) in r²SCAN+rVV10, 0.35 (39%) in optB88-vdW and 0.16 (18%) in RPBE. On average rev-vdW-DF2 put the 7 from the gas 0.56 eV (77%) too low, the 5 splittings on the surface 0.29 eV (31%) too low and the 3 recombinations 0.28 eV (22%) too high. In rev-vdW-DF2, 29 differences between them of over 0.2 eV (0.87 on average) were 58% off, and 86% had the right sign. So rev-vdW-DF2 missed our pass mark (0.2 eV and 25%, with differences under 50% off and 85% right in sign). RPBE met it. Trends between faces are barely tested. No measured case had a halogen, a precursor or a large ligand, or was on Mo or a silicide.", "A random 162 steps were searched again on PET-MAD alone, about three times as hard and from another seed. In rev-vdW-DF2 its top was over 0.1 eV lower (about 14% of a typical barrier) in 24, and that much higher in 11. Only 10 of the lower ones were converged saddles that lead to the products, and those were at most 0.5 eV lower.", "As a test of the program alone, VASP made r²SCAN+rVV10 single points on the same structures for 1099 steps of smaller fragments without spin. Its barriers differed from our DFT code's by a mean 0.004 eV (0.6% of their mean size), and by at most 0.03."], "outcome": "The top is a saddle that was converged on DFT's forces, with a negative curvature along its mode. DFT relaxations from its two sides gave the structures before and after it. Those could stop at 0.05 eV/Å, so either may be a shelf and no true minimum.", "top_above_the_reactants_eV": {"rev-vdW-DF2": 1.3, "r²SCAN+rVV10": 1.38, "optB88-vdW": 1.34, "RPBE": 1.23, "range": "0.15 eV, 11% of their mean size (0.08 eV without RPBE)"}, "reaction_energy_eV": {"rev-vdW-DF2": 0.44, "r²SCAN+rVV10": 0.32, "optB88-vdW": 0.5, "RPBE": 0.49, "range": "0.18 eV, 41% of their mean size (0.18 eV without RPBE)", "signs": "agree"}, "rates": {"about": "By transition-state theory, at kT/h over the highest in free energy of the top and the two sides, with no tunnelling, diffusion or count of equivalent paths. Where two fragments meet, a constant is per site, and is to be multiplied by both coverages. The adsorbate's atoms vibrate harmonically on a rigid slab, with imaginary modes and those under 50 cm⁻¹ raised to that, which understates the entropy of what is loosely bound.", "°C": [200, 300, 400], "forward": {"rev-vdW-DF2_zero_point_change_to_the_top_eV": -0.16, "rev-vdW-DF2_prefactor_over_the_top_at_300_°C_per_s": "5.0e+12", "log10_rate_constant_per_s": {"rev-vdW-DF2": [0.5, 2.7, 4.2], "r²SCAN+rVV10": [-0.4, 2.0, 3.6], "optB88-vdW": [0.1, 2.3, 3.9], "RPBE": [1.3, 3.3, 4.8], "range": [1.7, 1.3, 1.2], "range_without_RPBE": [0.9, 0.7, 0.6]}}, "backward": {"rev-vdW-DF2_zero_point_change_to_the_top_eV": -0.11, "rev-vdW-DF2_prefactor_over_the_top_at_300_°C_per_s": "2.6e+12", "log10_rate_constant_per_s": {"rev-vdW-DF2": [4.4, 5.8, 6.8], "r²SCAN+rVV10": [2.3, 4.0, 5.3], "optB88-vdW": [4.7, 6.0, 7.0], "RPBE": [5.7, 6.9, 7.7], "range": [3.4, 2.9, 2.4], "range_without_RPBE": [2.4, 2.0, 1.7]}}}, "in_rev-vdW-DF2": {"apart": {"CH2CH(CH2)O*": "C to 1 Mo (×2); O to 1 Mo", "O*": "O to 4 Mo", "CH2CH(CH)O*": "C to 3 Mo (×2); O to 2 Mo", "OH*": "O to 2 Mo"}, "along_the_path": {"before": {"eV_against_the_top_on_the_structures_mesh": -1.18, "parting_C1–H3_Å": 1.12, "forming_H3–O10_Å": 2.63, "bonded": "C to 1 Mo (×2); O to 1 Mo; O to 2 Mo"}, "top": {"eV_against_the_top_on_the_structures_mesh": 0.0, "parting_C1–H3_Å": 1.57, "forming_H3–O10_Å": 1.2, "bonded": "C to 1 Mo; C to 2 Mo; O to 1 Mo; O to 2 Mo"}, "after": {"eV_against_the_top_on_the_structures_mesh": -0.29, "parting_C1–H3_Å": 2.72, "forming_H3–O10_Å": 0.98, "bonded": "C to 2 Mo; H to 1 Mo; C to 1 Mo; O to 1 Mo; O to 2 Mo"}}, "at_the_top": {"bonds_to_the_slab_Å": {"C1–Mo(s)": [2.01], "C6–Mo(s)": [2.27, 2.5], "O9–Mo(s)": [1.9], "O10–Mo(s)": [2.01, 2.11]}, "own_bonds_Å": {"C1–C4": 1.52, "C4–C6": 1.56, "C4–O9": 1.43, "H3–O10": 1.2}, "bader_charge_e": -2.19, "bader_charges_e": {"C1": -0.58, "C4": 0.53, "C6": -0.42, "O9": -1.04, "O10": -1.1}, "work_function_eV": {"clean": 4.27, "with_it": 4.35}, "d_band_centre_of_the_bonded_atoms_when_clean_eV": -0.13, "largest_move_of_a_slab_atom_Å": 0.14, "wavenumbers_cm-1": "1320i 109 148 204 269 286 326 355 411 454 492 527 564 609 615 860 900 943 986 1091 1104 1141 1208 1234 1282 1335 2691 2792 2855 2864", "structure_Å": "C1 0.00 0.00 1.71; H2 -0.52 0.77 2.36; H3 -1.03 -1.18 1.53; C4 1.40 -0.26 2.24; H5 1.42 -0.26 3.35; C6 2.33 0.86 1.70; H7 1.97 1.82 2.13; H8 3.36 0.66 2.08; O9 1.92 -1.53 1.84; O10 -1.88 -1.95 1.22; Mo(s) -0.90 0.73 0.07; Mo(s) 1.61 0.27 -0.62; Mo(s) 3.26 2.14 0.07; Mo(s) 2.40 -2.19 0.13; Mo(s) -2.59 -1.20 -0.62; Mo(s) -1.70 -3.60 0.09"}}, "run_times": ["a search for a fragment's poses with the learned potential PET-MAD (93 atoms): 523 s on 16 vCPUs (Intel Xeon).", "a search for a step's saddles with the learned potential PET-MAD (94 atoms): 1,856 s on 16 vCPUs (Intel Xeon).", "rev-vdW-DF2 search for a saddle and its ends in our DFT code, with the learned potential PET-MAD choosing the steps (94 atoms): 3,491 s on 16 vCPUs (Intel Xeon).", "rev-vdW-DF2 relaxation of a slab in our DFT code (84 atoms): 71 s on 16 vCPUs (Intel Xeon).", "rev-vdW-DF2 single point on a slab in our DFT code, with a search for lower electronic states, 3 runs (84 to 94 atoms): 73 to 663 s each on 16 vCPUs (AMD EPYC, Intel Xeon).", "r²SCAN+rVV10 single point on a slab in our DFT code, with a search for lower electronic states, 2 runs (84 to 94 atoms): 220 to 794 s each on 16 vCPUs (AMD EPYC, Intel Xeon).", "optB88-vdW single point on a slab in our DFT code, with a search for lower electronic states, 2 runs (84 to 94 atoms): 70 to 87 s each on 16 vCPUs (AMD EPYC).", "RPBE single point on a slab in our DFT code, with a search for lower electronic states, 2 runs (84 to 94 atoms): 79 to 80 s each on 16 vCPUs (AMD EPYC, Intel Xeon).", "searches for saddles and their ends with a learned potential, and not DFT (94 atoms): 23 s on one shared H100.", "rev-vdW-DF2 force constants of an adsorbate by finite differences in our DFT code, 2 runs (94 atoms): 981 to 1,448 s each on 16 vCPUs (Intel Xeon)."]}